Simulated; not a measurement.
{"formula": "Zn3(PO4)2", "space_group": "P2_1/c", "property": "refractive index and optical absorption", "method": {"name": "r²SCAN by independent particles, moved to HSE06's gap, without excitons, local fields, phonons or spin–orbit coupling", "program": "dft", "known_error": "In our tests on 54 crystals with direct gaps over 1.2 eV, it missed the refractive index measured below the gap by 3% on average, while Abbe numbers were about a quarter too high, and absorption near the edge was often only half the measured."}, "notes": ["The remaining notes are on the crystal's structure and ground state.", "The gap in r²SCAN is typically 20 to 30% too narrow, by our tests."], "values": {"refractive_index_at_long_wavelengths": 1.64, "electronic_permittivity": 2.7, "refractive_index_at_589_nm": 1.66, "refractive_index_at_589_nm_by_polarisation": {"at 54° from c": 1.63, "along b": 1.67, "at 24° from a": 1.67}, "birefringence_at_long_wavelengths": 0.032, "birefringence_at_589_nm": 0.033, "abbe_number": 71, "onset_of_direct_absorption_at_1_per_μm_eV": 6.83, "onset_above_band_gap_eV": 1.16, "onset_of_direct_absorption_at_10_per_μm_eV": 7.49, "direct_absorption_at_589_nm_per_μm": 0, "efficiency_of_an_ideal_solar_cell_0.5_μm_thick_by_direct_absorption_percent": 0.0}, "structure": {"cell": {"a": 5.042, "b": 8.426, "c": 8.656, "beta": 119.97}, "sites": [["Zn", "2a", 0, 0, 0], ["Zn", "4e", 0.0419, 0.1386, 0.6187], ["P", "4e", 0.3367, 0.6912, 0.3046], ["O", "4e", 0.184, 0.6425, 0.7487], ["O", "4e", 0.1923, 0.5794, 0.1411], ["O", "4e", 0.2753, 0.6315, 0.4503], ["O", "4e", 0.3167, 0.1976, 0.1261]], "relaxed_in": "r²SCAN", "starting_structure": "a calculated one from the Materials Project"}, "ground_state": {"method": "r²SCAN", "program": "dft", "energy_above_hull_meV_per_atom": 0, "magnetic_order": "none"}, "notes_on_the_results": {"notes": ["Every transition is moved up by 1.39 eV, which makes the least direct gap 5.80 eV, as in HSE06. The band gap in HSE06 is 5.67 eV, and without phonons nothing is absorbed between the two.", "The transition across r²SCAN's least direct gap, at Γ, is forbidden or nearly so: its Kane energy 2|p|²/m is under 0.01 eV. The first transition at that point whose mean Kane energy is 1 eV or more lies 1.25 eV higher.", "Direct absorption that is under 1 per μm, but can still matter in a thick piece, begins at the least direct gap of 5.80 eV.", "Some polarisation reaches 1 per μm at 6.54 eV, and at 6.90 eV all of them do, a spread of 0.36 eV. The first polarisation lies at 43° from a and the last along b, 90° apart.", "The onsets share the error of HSE06's gap. In our tests on crystals other than halides to which it gave 4 to 6 eV, HSE06 missed 14 measured band gaps by 0.4 eV on average, nearly always too narrow, and 28 edges of absorption by as much, either way."]}, "run_times": {"this_property": ["HSE06 single point with band energies (26 atoms, 20 k-points, bands at 1 k-point): 27 s on 16 vCPUs (AMD EPYC).", "r²SCAN single point with independent-particle optics, 2 runs (26 atoms, 60 k-points): 33 s (1 k-point for the optics, 43 empty bands) and 10 min (72 empty bands) on 4 vCPUs (AMD EPYC).", "Together these used 51 vCPU-minutes."]}}